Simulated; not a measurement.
{"formula": "KMnSb", "space_group": "P4/nmm", "property": "magnetic ground state among collinear orders", "method": {"name": "r²SCAN+rVV10", "program": "dft", "known_error": "On insulators without a U in our tests, it told rightly whether a magnet has a net moment or is an antiferromagnet in 124 of 135, missed measured ordered moments by 0.4 μB on average, and gave an order to 9 of 22 that really have none. Its competing phases and elements may have used one too. Put on one zero, their energies agreed within 0.13 meV per atom in nine of ten, but about one magnetic run in fifty ended in another state."}, "notes": ["The moments are spins alone, and a site's is that within a sphere whose radius is about 0.4 of its atom's shortest bond.", "The values with spin–orbit coupling rest on a further run, with no atom moved and the spins started along c. All the others leave it out.", "Without a U, the gap in r²SCAN+rVV10 of a compound with moments on an open d shell can be several times too narrow.", "With spin–orbit coupling a gap in r²SCAN+rVV10 is usually too narrow, so it needn't be nearer the real one than the gap without."], "caution": "Some of these results are doubtful; see the notes after them.", "structure": {"origin_choice": 2, "cell": {"a": 4.626, "c": 8.114}, "sites": [["K", "2c", 0.25, 0.25, 0.3492], ["Mn", "2a", 0.75, 0.25, 0], ["Sb", "2c", 0.25, 0.25, 0.8073]], "relaxed_in": "r²SCAN+rVV10", "starting_structure": "a measured one from the Crystallography Open Database"}, "values": {"magnetic_order": "antiferromagnetic", "kind_of_order_is_decided_in_this_method": true, "net_moment_μB_per_formula_unit": 0.0, "site_moments_μB": {"Mn": [4.25, -4.25]}, "with_spin_orbit": {"sizes_of_spin_moments_μB": {"Mn": 4.24}}, "without_it_on_the_same_k_points": {"sizes_of_spin_moments_μB": {"Mn": 4.25}}, "list_of_orders": [{"order": "spins opposed in all of the Mn–Mn pairs at 3.32 Å, none at 4.70 Å and all at 8.12 Å", "energy_meV_per_magnetic_atom": -266}, {"order": "the ground state's order (spins opposed in all of the Mn–Mn pairs at 3.32 Å, none at 4.70 Å and none at 8.12 Å)", "energy_meV_per_magnetic_atom": -266}, {"order": "spins opposed in half of the Mn–Mn pairs at 3.32 Å, all at 4.70 Å and all at 8.12 Å", "energy_meV_per_magnetic_atom": -199}, {"order": "spins opposed in half of the Mn–Mn pairs at 3.32 Å, all at 4.70 Å and none at 8.12 Å", "energy_meV_per_magnetic_atom": -199}, {"order": "parallel spins", "energy_meV_per_magnetic_atom": 0}]}, "measured": ["The measured magnetic order is antiferromagnetic, in a pattern that keeps the crystal's unit cell, by neutron diffraction (Schucht et al., Zeitschrift für anorganische und allgemeine Chemie, 1999).", "The measured ordered moment of its Mn atoms is 4 ± 0.1 μB, at 11 K, by neutron diffraction, on a powder (Schucht et al., Zeitschrift für anorganische und allgemeine Chemie, 1999).", "A real order can be non-collinear, or repeat over a longer distance than any of the few arrangements that are calculated.", "An ordered moment that is measured by neutrons includes the orbital part, and in an antiferromagnet is lowered by zero-point fluctuations of the spins, while a calculated one is the spin within a sphere."], "ground_state": {"method": "r²SCAN+rVV10", "program": "dft", "energy_above_hull_meV_per_atom": 0}, "notes_on_the_results": {"notes": ["By their coarse meshes of k-points, the list's energies can be several meV off.", "Spins are opposed in all of the Mn–Mn pairs at 3.27 Å and in none at 4.63 Å. The spins form alternating (100) layers, 2.3 Å apart.", "This is the lowest state found from eight collinear starts. The list's distances and energies, per Mn, are from rougher runs with fewer k-points, on the structure relaxed from parallel spins. With the two compared states relaxed and with the full k-points, this state lies 285 meV per Mn below parallel spins. The order that is lowest in the list has no final run to set against this one, so the pattern of the opposed spins is in doubt. The list leaves out further states, from −170 up. In the list, the state at 0 is a metal."]}}